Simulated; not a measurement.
{"formula": "KNaPb2F6", "space_group": "P2_1/c", "property": "spin–orbit splittings at the band edges", "method": {"name": "r²SCAN with spin–orbit coupling", "program": "dft", "known_error": "In our tests on 11 semiconductors with no atom heavier than tellurium, r²SCAN's split-off energies were typically 5% under the measured ones (in Carrier and Wei, arXiv:cond-mat/0403409), while its gaps are usually too narrow, and its spin splittings have had only one test against measurement (Sakano et al., arXiv:1205.3005)."}, "notes": ["The bands, and so the gap, were made self-consistent with spin–orbit coupling, with no atom moved.", "The crystal has an inversion, which with time reversal keeps every level twofold, so no band's spins are split.", "The remaining notes are on the crystal's structure and ground state.", "Without spin–orbit coupling, the gap in r²SCAN of a halide of Tl or Pb is typically about 10% too narrow.", "With spin–orbit coupling a gap in r²SCAN is usually too narrow, so it needn't be nearer the real one than the gap without."], "values": {"r²SCAN_gap_without_the_coupling_eV": 4.18, "r²SCAN_gap_with_the_coupling_eV": 3.9, "valence_top_at": "Γ", "conduction_bottom_at": "Γ", "valence_spin_splitting_meV": 0, "valence_spin_splitting_coefficient_α_eV_Å": 0, "conduction_spin_splitting_meV": 0, "conduction_spin_splitting_coefficient_α_eV_Å": 0}, "structure": {"cell": {"a": 6.038, "b": 6.722, "c": 10.419, "beta": 124.82}, "sites": [["K", "2a", 0, 0, 0], ["Na", "2d", 0.5, 0, 0.5], ["Pb", "4e", 0.2164, 0.0514, 0.7259], ["F", "4e", 0.138, 0.1434, 0.4815], ["F", "4e", 0.1774, 0.7452, 0.375], ["F", "4e", 0.4264, 0.1136, 0.2732]], "relaxed_in": "r²SCAN", "starting_structure": "a calculated one from the Alexandria database"}, "ground_state": {"method": "r²SCAN", "program": "dft", "energy_above_hull_meV_per_atom": 29, "magnetic_order": "none"}, "notes_on_the_results": {"notes": ["Without the coupling, neither edge is a threefold level that lies clear of the other bands, so no split-off energy is given."]}, "run_times": {"this_property": ["r²SCAN+SOC single point with band energies (20 atoms, 36 k-points, with a search for the band edges over many further k-points): 23 s on 16 vCPUs (Intel Xeon)."]}}